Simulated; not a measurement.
{"formula": "La3In2", "space_group": "P4/mbm", "property": "Bader charges", "method": {"name": "r²SCAN, with Bader's analysis of the density", "program": "our DFT code", "known_error": "In our tests on over 100 crystals, our DFT code's and VASP's mean charges of an element differed by 0.01 e in the median, and by about 0.3 e at most, in perchlorates, where our DFT code's match a calculation with all the electrons."}, "notes": ["Sites are numbered by element in the order of the structure's list, and are given only where an element's atoms differ by 0.05 e or more.", "A Bader charge is not an oxidation state: in a salt it's usually smaller, and in an alloy it also counts how the atoms share the space.", "Our own script averages the atoms' charges, and gives any maximum of the density on a bond between two like atoms of a non-metal or metalloid to those atoms.", "Electrons between the atoms, as in an electride, count as an atom's unless the density has a maximum there."], "caution": "The crystal's structure or ground state is in some doubt; see the notes after the results.", "structure": {"cell": {"a": 8.454, "c": 4.797}, "sites": [["La", "2a", 0, 0, 0], ["La", "4h", 0.1724, 0.6724, 0.5], ["In", "4g", 0.3783, 0.8783, 0]], "relaxed_in": "r²SCAN", "starting_structure": "a calculated one from the Alexandria database"}, "values": {"mean_charges_e": {"La": 1.03, "In": -1.54}, "charges_of_unlike_sites_e": {"La1": 0.77, "La2": 1.16}, "mean_basin_volumes_Å3": {"La": 31.0, "In": 39.2}}, "ground_state": {"method": "r²SCAN", "program": "our DFT code", "energy_above_hull_meV_per_atom": 45, "magnetic_order": "antiferromagnetic", "kind_of_order_is_decided_in_this_method": false}, "notes_on_the_results": {"notes": ["The remaining notes are on the crystal's structure and ground state.", "Another structure of this formula, one from Alexandria in space group Immm, lies 27 meV per atom below the crystal.", "The magnetic order is undecided, since the lowest states are too close to rank with confidence. Only some starts reach its moments, and DFT often gives such a metal moments that the real one lacks, so this one's may not be real.", "In its magnetic order, a distortion shifts atoms by up to 0.03 Å, which is averaged out in the structure that is given."]}, "run_times": {"this_property": ["Our DFT code, r²SCAN single point with Bader charges, 2 runs (10 atoms, 250 k-points, spin-polarised): 3.2 to 3.5 min each on 16 vCPUs (Intel Xeon)."]}}